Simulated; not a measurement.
{"formula": "URu6P4", "space_group": "P-6m2", "property": "plasma frequency and Fermi velocity", "method": {"name": "r²SCAN", "program": "The DFT code and BoltzTraP2 26.3.1", "known_error": "In our tests on 28 metals, its plasma frequencies missed the measured ones by 13% in the median and were mostly too high, most of all in the magnets Fe and FeSn, at 1.7 and 2.6 times the measured."}, "notes": ["BoltzTraP2 interpolated the bands from 140 irreducible k-points. The sums over the Fermi surface are at 300 K, without spin–orbit coupling. The plasma frequency is Drude's, unscreened. All electrons are taken to have one mean free path λ, which isn't calculated. Correlations that make electrons heavier are left out.", "In reality an actinide's 5f bands are much changed by spin–orbit coupling and by correlation, which are left out, so these figures are only a rough guide wherever those bands reach the Fermi level.", "These are the figures of the magnetic order that is given, and can change much with that order.", "The remaining notes are on the crystal's structure and ground state.", "A partly filled 5f shell has several states in r²SCAN, and a calculation can end in one that is up to 0.1 eV per atom above the lowest, with another gap and another ranking of the magnetic orders. In our tests, r²SCAN's volumes for metals with moments on uranium ran from 4% too small to 7% too large.", "DFT can miss strong correlation in the 5f bands of uranium, so the real states at the Fermi level may be quite different.", "r²SCAN can give a metal moments that are too large, or that the real one lacks, and can choose the wrong order."], "caution": "The crystal's structure or ground state is in some doubt; see the notes after the results.", "structure": {"cell": {"a": 6.885, "c": 3.742}, "sites": [["U", "1a", 0, 0, 0], ["Ru", "3j", 0.533, 0.467, 0], ["Ru", "3k", 0.1974, 0.8026, 0.5], ["P", "1c", "1/3", "2/3", 0], ["P", "3k", 0.8065, 0.1935, 0.5]], "relaxed_in": "r²SCAN", "starting_structure": "a calculated one from the Alexandria database"}, "values": {"plasma_frequency_eV": 2.33, "rms_fermi_velocity_1e5_m_per_s": 2.06, "resistivity_times_mean_free_path_1e-16_ohm_m2": 22.7, "lowest_plasma_frequency_eV": 1.93, "highest_plasma_frequency_eV": 2.98, "resistivity_times_mean_free_path_along_best_axis_1e-16_ohm_m2": 15.3, "resistivity_times_mean_free_path_along_worst_axis_1e-16_ohm_m2": 30.1, "spin_polarisation_of_current_percent": -37}, "ground_state": {"method": "r²SCAN", "program": "dft", "energy_above_hull_meV_per_atom": 0, "magnetic_order": "ferromagnetic"}, "notes_on_the_results": {"notes": ["The plasma frequency is 1.93 eV in the ab plane and 2.98 along c, with a root mean square of 2.33.", "The resistivity times λ is 30.1 × 10⁻¹⁶ Ω m² in the ab plane and 15.3 along c, with a harmonic mean of 22.7.", "The mean plasma frequency is 1.31 eV for the majority spin and 1.93 eV for the minority spin, which add in squares. In these sums the two spins have 0.47 and 0.22 states per eV and atom, with root-mean-square velocities of 1.40 and 3.03 × 10⁵ m/s. With one relaxation time, the current's spin polarisation is 37%, in favour of the minority spin.", "The remaining notes are on the crystal's structure and ground state.", "The ground state's moments on uranium are the spins alone, without the orbital moments that spin–orbit coupling brings. The real moments on uranium, and their order, may be quite different, and in many such metals they vanish."]}, "run_times": {"this_property": ["r²SCAN single point with band energies, 3 runs (11 atoms, 1,024 k-points, spin-polarised): from 13 s (bands at 56 k-points) to 30 s (bands at 320 k-points) on 16 vCPUs (AMD EPYC), summing to 64 s.", "BoltzTraP2, band interpolation and Boltzmann transport, 2 runs (11 atoms, 14 bands): 5 s (56 irreducible k-points) and 6 s (140 irreducible k-points) on 4 vCPUs (AMD EPYC).", "Together these used 18 vCPU-minutes."]}}